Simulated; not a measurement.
{"material": "amorphous SiO₂/largely crystalline HfO₂ with an oxide layer of 75% Eu and 25% Rb", "family": "dipole layers between amorphous silica and largely crystalline hafnia", "design": {"dopant": "Rb", "codopant": "Eu", "share": 75}, "added_cations_1e14_per_cm2": {"Eu": 5.44, "Rb": 1.81}, "method": "Learned potentials made this structure. NEP89 quenched the two films, and PET-MAD relaxed them, and then, with every mass set to 25 u, melted the middle of the stack at 5000 K, held it at 3200 K for 4.5 ps, cooled it to 1400 K in 9 ps and then to 100 K, and relaxed it. r²SCAN in VASP at 420 eV (PAW, Γ point, dipole correction) then relaxed it for up to 12 steps, towards 0.12 eV/Å. Atoms tagged 0 stayed where the potentials put them, and those tagged 2 moved as one body. A threshold shift is the vacuum step of a blank, which is the same stack with a layer of HfO₂, less this stack's. The learned potential is poor for open 4f shells, so it melted Y in place of Eu, and only the DFT relaxation tells the two apart. There Eu is trivalent, with its 4f electrons held in the core, so their levels are left out of the gap. Our DFT code has no PAW file of Eu, Gd or Yb with 4f in the core, so VASP calculated these cells. The undoped ones are our DFT code's.", "check_against_measurements": "This method missed its check: for six elements, differences between mean shifts were 0.32 V off, where 0.25 was allowed and predicting no change gives 0.44. That supports a large change's direction, and not its size. The other quantities are unchecked. No measured shift was compared for Eu. No measured shift was compared for Rb.", "limits": "There is no silicon channel, gate metal or fixed charge, and the layer was put at the interface by hand. The potentials have no explicit long-range electrostatics. PET-MAD's energies favour large dipoles more than r²SCAN's do, so it probably exaggerates differences between layers. The slab's free faces can set its gap. The melt's height is fixed by an assumed volume for each oxide, which the added thickness mostly repeats.", "note": "This is one small glass. Its step scatters from glass to glass by 0.6 to 1.2 V, depending on the layer, so only the mean of many is a prediction. A state's shares are of its weight inside VASP's PAW spheres, and another division would give other shares.", "zero_of_the_shifts": "The blank only adds HfO₂ to HfO₂, which should shift nothing, yet its vacuum step lies 0.26 ± 0.05 V from that of the stack with no layer, for an unknown cause. So the zero of these shifts is unsure by about that much, and those from the blank were mostly more negative than the measured ones.", "threshold_shift_of_all_cells_V": {"mean": -0.809, "standard_error": 0.083, "cells": 127, "mean_from_the_stack_with_no_layer": -0.547}, "r2SCAN": {"vacuum_step_hafnia_less_silica_eV": -0.835, "slab_gap_eV": 4.424, "highest_filled_state_shares": {"O": 0.91, "Si": 0.0, "Hf": 0.08, "Eu": 0.01, "Rb": 0.0}, "lowest_empty_state_shares": {"O": 0.28, "Si": 0.05, "Hf": 0.33, "Eu": 0.32, "Rb": 0.02}, "threshold_shift_V": -1.089, "largest_force_left_eV_per_angstrom": 0.165, "dopants": {"Eu": {"effective_coordination_number": 5.2, "oxygen_bond_angstrom": 2.298, "share_of_its_oxygens_on_Si": 0.56, "share_of_its_oxygens_on_Hf": 0.44}, "Rb": {"effective_coordination_number": 6.98, "oxygen_bond_angstrom": 2.935, "share_of_its_oxygens_on_Si": 0.43, "share_of_its_oxygens_on_Hf": 0.57}}, "Si_O_Si_bridges": 43, "oxygens_on_one_Si": 10, "O_O_bonds": 0}, "structure_from_the_learned_potentials": {"cell_angstrom": [10.5, 10.5, 29.0], "elements": "O O O O O Si O Si O O O O Si O Si O Si O Si O O O O Si O Si Si Si O Si O O O Si O Si Si O Si Si O O Si O O Si O Si O O O O O O O Si Si O O O O Si O O O O O O Si O O Si O O O O Hf O Hf Hf Hf Hf O O O O O O O Hf O O O O O O Hf O Hf Hf O O O O O O Hf O O O O Hf O Hf O O O Hf O Hf O O O O Hf O O O O O Hf Hf Hf O O Hf Hf O O Hf O Hf Hf Hf Eu O Rb O O Eu O Eu O Eu O O Eu O O O Eu Rb", "tags": "111010001010100110011111111010010001111111010010001100111010000001000010112111222221212221211121221211112122112121212222221122122212111112112112111111111111111111", "positions_angstrom": [[5.032, 0.882, 10.639], [2.376, 7.687, 9.724], [5.148, 6.74, 9.959], [7.817, 4.798, 7.883], [0.742, 6.125, 10.95], [1.522, 1.25, 6.132], [5.402, 3.393, 7.626], [4.64, 0.647, 6.263], [5.726, 10.285, 12.958], [2.52, 8.545, 5.312], [4.037, 4.466, 9.688], [1.077, 5.396, 6.613], [4.84, 10.457, 9.278], [9.558, 6.74, 7.844], [8.636, 4.002, 6.726], [9.568, 1.051, 9.376], [2.059, 7.024, 11.139], [3.071, 0.876, 6.018], [10.462, 2.067, 8.485], [3.075, 0.01, 12.352], [1.777, 7.955, 12.411], [7.617, 7.066, 9.331], [4.476, 2.165, 12.926], [9.895, 5.527, 11.583], [0.262, 1.592, 11.802], [8.592, 7.065, 14.165], [4.505, 0.612, 12.185], [1.106, 8.886, 6.029], [10.348, 4.04, 12.141], [4.436, 5.568, 5.631], [0.708, 10.421, 5.569], [0.658, 3.041, 9.658], [4.964, 9.688, 5.629], [10.241, 6.297, 6.424], [1.336, 2.779, 5.526], [6.169, 8.653, 13.085], [4.633, 5.478, 10.823], [8.116, 1.643, 11.514], [3.019, 3.117, 13.234], [9.395, 0.812, 11.017], [3.336, 6.115, 11.665], [9.041, 5.171, 10.235], [2.011, 4.146, 6.159], [9.747, 9.86, 11.544], [1.316, 8.785, 7.656], [4.153, 4.334, 8.11], [2.374, 3.287, 11.72], [5.995, 3.208, 6.102], [0.04, 7.7, 5.646], [4.352, 5.691, 7.252], [3.754, 5.409, 17.944], [4.968, 7.948, 13.885], [7.597, 3.036, 5.996], [9.241, 5.176, 5.757], [3.244, 10.07, 9.33], [0.848, 3.03, 11.257], [6.362, 7.798, 10.028], [9.753, 3.099, 7.468], [6.546, 8.139, 11.601], [5.626, 4.54, 5.237], [3.855, 8.33, 7.551], [4.02, 8.399, 5.921], [4.667, 7.1, 5.185], [5.421, 1.825, 5.497], [1.115, 1.322, 7.677], [5.884, 9.212, 9.351], [2.792, 3.655, 7.512], [5.012, 0.698, 7.847], [2.661, 8.774, 8.573], [3.067, 4.83, 5.117], [5.701, 4.718, 11.726], [8.626, 5.834, 8.812], [0.503, 7.934, 17.621], [5.511, 3.268, 19.413], [2.282, 1.986, 23.882], [9.037, 2.272, 16.526], [2.104, 1.587, 18.629], [8.044, 5.932, 15.191], [7.532, 8.384, 23.455], [2.28, 5.798, 22.36], [0.532, 8.385, 23.458], [0.532, 3.133, 23.457], [7.532, 6.911, 22.067], [9.35, 0.287, 20.178], [0.531, 9.635, 21.873], [9.822, 7.746, 15.073], [0.532, 1.662, 22.067], [5.783, 7.239, 23.881], [0.532, 4.385, 21.874], [7.609, 3.576, 16.145], [9.28, 9.678, 23.828], [5.902, 0.407, 20.274], [2.278, 5.671, 20.23], [0.93, 5.221, 18.002], [9.281, 1.986, 23.881], [9.318, 5.168, 20.157], [4.032, 8.384, 23.458], [7.531, 1.661, 22.067], [5.953, 1.551, 18.566], [5.781, 5.797, 22.359], [7.512, 0.1, 18.14], [7.859, 2.55, 19.158], [7.894, 4.957, 17.694], [6.123, 2.484, 16.71], [2.281, 7.237, 23.883], [0.23, 2.546, 18.991], [5.781, 0.548, 22.357], [9.282, 7.237, 23.882], [10.351, 0.243, 14.751], [4.085, 0.662, 18.408], [4.03, 4.383, 21.876], [0.376, 9.224, 19.663], [7.531, 9.634, 21.871], [3.951, 9.407, 19.566], [4.03, 9.634, 21.874], [0.438, 0.034, 17.902], [2.279, 9.679, 23.831], [2.281, 0.548, 22.358], [0.532, 6.912, 22.068], [9.282, 0.549, 22.356], [5.782, 1.988, 23.882], [5.781, 4.429, 23.833], [5.853, 5.63, 20.222], [9.118, 8.261, 19.618], [7.532, 3.133, 23.458], [4.032, 1.661, 22.068], [2.415, 2.267, 16.86], [4.031, 6.91, 22.071], [7.529, 4.384, 21.874], [2.279, 4.428, 23.834], [7.456, 4.459, 19.666], [9.282, 5.798, 22.358], [9.232, 1.332, 18.365], [2.144, 8.231, 19.759], [3.65, 8.467, 17.777], [0.431, 9.267, 15.978], [4.073, 4.619, 19.732], [9.281, 4.427, 23.831], [2.17, 0.218, 20.181], [2.369, 6.957, 18.057], [5.782, 9.679, 23.83], [0.706, 4.352, 19.773], [7.459, 9.376, 19.819], [4.032, 3.133, 23.458], [6.691, 2.939, 12.413], [7.551, 8.304, 13.912], [4.062, 0.358, 15.577], [0.095, 4.359, 15.496], [1.972, 9.053, 14.872], [3.021, 7.099, 14.077], [1.9, 2.344, 14.104], [2.222, 4.243, 16.079], [9.165, 6.392, 12.745], [9.846, 6.029, 16.715], [7.863, 3.178, 14.189], [3.343, 4.488, 14.041], [1.043, 10.032, 12.877], [5.759, 8.44, 19.522], [2.577, 3.185, 19.695], [2.269, 6.499, 15.996], [10.147, 2.481, 14.461], [5.94, 7.192, 16.966]]}, "structure_after_r2SCAN": {"cell_angstrom": [10.5, 10.5, 29.0], "elements": "O O O O O Si O Si O O O O Si O Si O Si O Si O O O O Si O Si Si Si O Si O O O Si O Si Si O Si Si O O Si O O Si O Si O O O O O O O Si Si O O O O Si O O O O O O Si O O Si O O O O Hf O Hf Hf Hf Hf O O O O O O O Hf O O O O O O Hf O Hf Hf O O O O O O Hf O O O O Hf O Hf O O O Hf O Hf O O O O Hf O O O O O Hf Hf Hf O O Hf Hf O O Hf O Hf Hf Hf Eu O Rb O O Eu O Eu O Eu O O Eu O O O Eu Rb", "tags": "111010001010100110011111111010010001111111010010001100111010000001000010112111222221212221211121221211112122112121212222221122122212111112112112111111111111111111", "positions_angstrom": [[5.168, 0.786, 10.602], [2.396, 7.698, 9.736], [5.163, 6.678, 9.89], [7.817, 4.798, 7.883], [0.843, 5.929, 10.797], [1.522, 1.25, 6.132], [5.402, 3.393, 7.626], [4.64, 0.647, 6.263], [5.943, 10.171, 12.92], [2.52, 8.545, 5.312], [4.034, 4.42, 9.683], [1.077, 5.396, 6.613], [4.868, 10.408, 9.243], [9.558, 6.74, 7.844], [8.636, 4.002, 6.726], [9.57, 0.999, 9.298], [2.076, 6.916, 11.089], [3.071, 0.876, 6.018], [10.462, 2.067, 8.485], [3.333, -0.395, 12.239], [1.703, 7.765, 12.385], [7.637, 7.049, 9.313], [4.541, 1.92, 12.838], [9.992, 5.396, 11.489], [0.349, 1.464, 11.66], [8.739, 6.921, 14.059], [4.676, 0.385, 12.129], [1.106, 8.886, 6.029], [10.434, 3.916, 12.074], [4.436, 5.568, 5.631], [0.708, 10.421, 5.569], [0.685, 3.03, 9.608], [4.964, 9.688, 5.629], [10.241, 6.297, 6.424], [1.336, 2.779, 5.526], [6.326, 8.533, 13.052], [4.673, 5.428, 10.787], [8.229, 1.479, 11.484], [3.098, 2.828, 13.105], [9.486, 0.665, 10.92], [3.39, 6.06, 11.629], [9.061, 5.096, 10.186], [2.011, 4.146, 6.159], [9.868, 9.711, 11.403], [1.316, 8.785, 7.656], [4.153, 4.334, 8.11], [2.474, 3.122, 11.604], [5.995, 3.208, 6.102], [0.04, 7.7, 5.646], [4.352, 5.691, 7.252], [3.893, 5.044, 17.699], [5.138, 7.838, 13.873], [7.597, 3.036, 5.996], [9.241, 5.176, 5.757], [3.256, 10.081, 9.304], [0.932, 2.922, 11.185], [6.362, 7.746, 9.98], [9.753, 3.099, 7.468], [6.581, 8.04, 11.545], [5.626, 4.54, 5.237], [3.855, 8.33, 7.551], [4.02, 8.399, 5.921], [4.667, 7.1, 5.185], [5.421, 1.825, 5.497], [1.115, 1.322, 7.677], [5.88, 9.139, 9.283], [2.792, 3.655, 7.512], [5.012, 0.698, 7.847], [2.661, 8.774, 8.573], [3.067, 4.83, 5.117], [5.762, 4.682, 11.667], [8.626, 5.834, 8.812], [0.699, 7.66, 17.514], [5.678, 2.887, 19.177], [2.464, 1.569, 23.606], [9.094, 1.941, 16.341], [2.258, 1.192, 18.374], [8.148, 5.772, 15.018], [7.713, 7.967, 23.179], [2.462, 5.381, 22.084], [0.713, 7.968, 23.182], [0.713, 2.716, 23.182], [7.713, 6.494, 21.791], [9.516, -0.098, 19.922], [0.712, 9.218, 21.597], [9.983, 7.536, 14.968], [0.714, 1.245, 21.792], [5.964, 6.822, 23.606], [0.714, 3.968, 21.599], [7.651, 3.214, 16.023], [9.461, 9.261, 23.553], [6.071, 0.002, 20.021], [2.466, 5.28, 19.978], [1.089, 4.9, 17.824], [9.462, 1.569, 23.605], [9.486, 4.768, 19.89], [4.214, 7.967, 23.183], [7.712, 1.244, 21.791], [6.112, 1.167, 18.348], [5.962, 5.38, 22.084], [7.68, -0.254, 17.894], [8.012, 2.182, 18.919], [7.961, 4.613, 17.488], [6.182, 2.086, 16.506], [2.462, 6.82, 23.608], [0.387, 2.181, 18.737], [5.962, 0.131, 22.081], [9.463, 6.82, 23.607], [10.446, -0.036, 14.693], [4.251, 0.299, 18.194], [4.211, 3.966, 21.6], [0.553, 8.848, 19.431], [7.712, 9.218, 21.596], [4.138, 9.044, 19.338], [4.211, 9.217, 21.598], [0.605, -0.284, 17.702], [2.46, 9.262, 23.556], [2.462, 0.132, 22.082], [0.713, 6.495, 21.792], [9.463, 0.132, 22.08], [5.963, 1.571, 23.606], [5.962, 4.012, 23.558], [6.008, 5.238, 19.968], [9.276, 7.895, 19.33], [7.713, 2.716, 23.182], [4.213, 1.244, 21.793], [2.541, 1.829, 16.597], [4.212, 6.493, 21.795], [7.71, 3.968, 21.598], [2.46, 4.011, 23.559], [7.605, 4.073, 19.453], [9.463, 5.381, 22.083], [9.384, 0.976, 18.144], [2.338, 7.87, 19.588], [3.812, 8.1, 17.581], [0.594, 9.02, 15.876], [4.242, 4.229, 19.477], [9.462, 4.01, 23.555], [2.341, -0.157, 19.927], [2.516, 6.617, 17.916], [5.963, 9.262, 23.555], [0.879, 3.953, 19.531], [7.635, 8.996, 19.551], [4.213, 2.716, 23.183], [6.723, 2.799, 12.272], [7.73, 8.184, 13.811], [4.303, 0.024, 15.419], [0.183, 4.058, 15.375], [2.151, 8.897, 14.794], [3.129, 6.964, 14.004], [1.97, 1.938, 13.832], [2.362, 3.925, 15.989], [9.304, 6.289, 12.632], [9.925, 5.775, 16.616], [7.898, 2.98, 14.068], [3.45, 4.153, 13.95], [1.192, 9.938, 12.81], [5.942, 8.069, 19.261], [2.743, 2.819, 19.378], [2.308, 6.246, 15.869], [10.171, 2.219, 14.284], [6.054, 6.812, 16.72]]}, "run_times": ["melt and quench of 2 cells with the learned potential PET-MAD, 64 runs (162 atoms): 2,958 to 5,435 s each on 4 vCPUs (AMD EPYC, Intel Xeon).", "r²SCAN relaxation in VASP, 127 runs (162 atoms): 1,085 to 6,194 s each on 16 vCPUs (AMD EPYC, Intel Xeon).", "HSE06 single point in VASP, 4 runs (162 atoms): 1,265 to 1,934 s each on 16 vCPUs (AMD EPYC, Intel Xeon)."]}